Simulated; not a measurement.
{"formula": "Ti2PdAu", "space_group": "P4/mmm", "property": "Bader charges", "method": {"name": "r²SCAN, with Bader's analysis of the density", "program": "our DFT code", "known_error": "In our tests on over 100 crystals, our DFT code's and VASP's mean charges of an element differed by 0.01 e in the median, and by about 0.3 e at most, in perchlorates, where our DFT code's match a calculation with all the electrons."}, "notes": ["A Bader charge is not an oxidation state: in a salt it's usually smaller, and in an alloy it also counts how the atoms share the space.", "Our own script averages the atoms' charges, and gives any maximum of the density on a bond between two like atoms of a non-metal or metalloid to those atoms.", "Electrons between the atoms, as in an electride, count as an atom's unless the density has a maximum there.", "The values leave out spin–orbit coupling.", "The remaining notes are on the crystal's structure and ground state.", "r²SCAN can give a metal moments that are too large, or that the real one lacks, and can choose the wrong order."], "values": {"mean_charges_e": {"Ti": 1.26, "Pd": -1.06, "Au": -1.45}, "mean_basin_volumes_Å3": {"Ti": 11.0, "Pd": 19.7, "Au": 22.6}}, "structure": {"cell": {"a": 4.009, "c": 3.998}, "sites": [["Ti", "2e", 0, 0.5, 0.5], ["Pd", "1a", 0, 0, 0], ["Au", "1c", 0.5, 0.5, 0]], "relaxed_in": "r²SCAN", "starting_structure": "a calculated one from the Alexandria database"}, "ground_state": {"method": "r²SCAN", "program": "our DFT code", "energy_above_hull_meV_per_atom": 45, "magnetic_order": "antiferromagnetic"}, "run_times": {"this_property": ["Our DFT code, r²SCAN single point with Bader charges (8 atoms, 1,728 k-points, spin-polarised): 25 s on 16 vCPUs (AMD EPYC)."]}}